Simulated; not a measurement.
{"material": "amorphous Ti₆₂Ta₂₃Sc₁₀Zr₅ oxide", "nominal_atomic_percent": {"O": 67.37, "Sc": 3.26, "Ta": 7.5, "Ti": 20.23, "Zr": 1.63}, "how_its_cells_were_made": "The learned potential PET-MAD-S 1.6 cooled 6 melts of about 99 atoms (starting temperature 2800 to 3400 K) at 61 to 74 K/ps, with its pressure corrected to DFT's, to 45% of their starting temperature, and then to 300 K in a few ps. VASP, in r²SCAN+rVV10 without spin, then relaxed each glass's atoms and volume at 0 K. Springs kept the hot anions from pairing. So fast a quench leaves more disorder than a real glass has, and the composition may really crystallise or unmix.", "cell": "Number 4 of 6. One cell's values scatter about the glass's.", "atoms_in_the_cell": {"O": 66, "Sc": 3, "Ta": 7, "Ti": 20, "Zr": 2}, "structure": {"method": "A learned potential's quench, last relaxed in r²SCAN+rVV10 by our DFT code.", "cubic_cell_side_angstrom": 10.538, "positions_angstrom": {"O": [[9.04, 8.16, 0.55], [1.45, 4.96, 6.98], [8.3, 7.5, 4.12], [3.96, 4.87, 8.25], [5.55, 6.1, 1.97], [9.87, 7.87, 8.45], [0.39, 6.14, 4.67], [7.06, 6.96, 8.02], [2.62, 7.22, 5.65], [3.79, 4.65, 5.46], [2.85, 9.26, 4.34], [1.44, 1.95, 1.28], [8.74, 9.7, 2.62], [4.53, 7.43, 3.72], [2.44, 6.6, 2.96], [8.9, 5.47, 9.6], [6.5, 8.48, 2.3], [9.6, 3.99, 3.95], [4.48, 10.07, 6.42], [10.05, 5.37, 1.76], [1.84, 9.01, 7.99], [4.94, 10.32, 3.38], [9.37, 3.03, 6.97], [2.15, 6.91, 0.54], [1.38, 9.86, 2.59], [6.3, 8.39, 5.13], [4.37, 6.9, 10.01], [1.08, 9.18, 0.04], [8.57, 8.58, 6.39], [1.83, 3.94, 2.67], [7.71, 3.92, 0.95], [4.6, 7.4, 7.08], [5.96, 3.4, 7.19], [3.94, 1.22, 1.36], [8.87, 5.72, 6.22], [9.89, 0.38, 0.7], [4.13, 1.62, 7.77], [1.1, 4.78, 10.52], [0.38, 9.04, 5.06], [3.15, 3.29, 9.95], [7.15, 1.96, 2.29], [10.47, 1.08, 3.93], [0.11, 7.56, 2.68], [9.22, 0.37, 6.18], [9.61, 2.77, 1.84], [6.76, 3.4, 4.28], [3.42, 5.02, 1.13], [6.85, 0.25, 0.38], [4.15, 9.25, 9.01], [6.83, 8.29, 10.01], [2.27, 6.68, 8.64], [4.21, 3.2, 2.9], [3.65, 8.79, 1.25], [8.41, 2.36, 9.56], [6.3, 5.86, 5.24], [2.33, 0.64, 9.34], [10.07, 0.26, 8.6], [4.61, 2.29, 5.26], [5.6, 2.81, 10.08], [0.3, 2.64, 9.45], [2.58, 1.3, 3.72], [1.68, 0.49, 6.44], [7.75, 5.49, 2.99], [6.99, 0.89, 7.73], [6.71, 0.68, 5.07], [1.31, 3.16, 4.93]], "Sc": [[10.41, 9.34, 7.13], [8.14, 9.69, 4.76], [5.62, 1.69, 3.53]], "Ta": [[10.38, 9.34, 1.6], [7.1, 2.13, 0.33], [3.4, 10.3, 2.43], [2.54, 8.31, 9.71], [6.42, 6.93, 3.49], [8.49, 7.24, 9.4], [8.84, 1.41, 7.7]], "Ti": [[5.36, 7.8, 8.82], [0.71, 1.06, 10.09], [1.34, 5.62, 1.73], [5.66, 4.11, 5.58], [8.04, 3.62, 2.83], [9.51, 6.19, 3.45], [0.44, 2.57, 3.05], [1.36, 0.15, 4.68], [1.47, 7.72, 4.23], [5.62, 1.04, 6.48], [3.08, 3.2, 4.39], [7.48, 9.25, 1.1], [4.39, 8.4, 5.42], [3.05, 2.93, 1.31], [2.94, 0.03, 7.76], [2.84, 5.25, 9.88], [3.93, 6.89, 1.81], [2.93, 5.89, 6.91], [7.67, 7.0, 6.21], [4.57, 3.14, 8.62]], "Zr": [[9.72, 3.93, 0.04], [10.4, 4.36, 5.9]]}}, "density": {"method": "The volume that VASP's r²SCAN+rVV10 gave after the learned potential's quench.", "known_error": "It was 4% from the measured density (root mean square) in 45 oxide glasses and dense films.", "g_per_cm3": 5.1}, "thermal_conductivity": {"method": "Calculated by the harmonic theory of Allen and Feldman, in r²SCAN+rVV10 without spin, by our plane-wave PAW DFT code. That relaxed the cell's atoms again at its volume, to 0.003 eV/Å, and found its force constants by perturbation theory, at 500 eV and Γ. They were interpolated to 4×4×4 wavevectors, with the long-ranged forces of the Born charges. A mode's diffusivity sums its couplings to the others by the heat flux, and we gave that sum's delta function a Gaussian's standard deviation of 1.2 meV, which is four spacings of the lower half of the modes. The modes have Bose–Einstein statistics, and the structure is frozen at every temperature. Anharmonicity, the long free paths of sound waves, any electrons' heat and a film's interfaces are left out.", "known_error": "It usually reads low, and it failed its check on films. For about 55 bulk oxide glasses at room temperature, it gave a median 0.8 of the measured value, and 0.65 to 1.1 for eight in ten. About a quarter of those were measured as diffusivities, which we multiplied by our own heat capacities. For 19 oxide and nitride films the median was 0.8 too, but that range was 0.5 to 1.6, and it predicted the changes between one laboratory's films no better than assuming none. In–Zn and In–Ga–Zn oxides read 0.45 to 0.75, and no oxide of Hf or Zr could be checked. Other temperatures are nearly unchecked, and the cold values can be much lower still, as Si₃N₄'s was at 100 K.", "at_300_k_w_per_m_k": 0.983, "along_x_y_and_z_at_300_k_w_per_m_k": [1.03, 0.938, 0.986], "by_temperature_w_per_m_k": {"100 K": 0.438, "150 K": 0.641, "200 K": 0.792, "250 K": 0.903, "300 K": 0.983, "400 K": 1.09, "500 K": 1.14, "600 K": 1.18}}, "dielectric_response": {"method": "Perturbation theory in r²SCAN+rVV10 by our DFT code, on a shifted 2×2×2 mesh, with the ions' part from the harmonic modes at Γ. One soft mode can dominate that part in a cell.", "known_error": "These weren't themselves checked against measurements. In 356 oxide cells both constants were a median 2% above those of a method in VASP, whose static constant erred by about 25% against measured oxides. That one was 1.6 to 1.8 times too high for five of nine films with much La or Zr, and only 0.4 to 0.6 of the four highest measured constants, those of Nb₂O₅, SrTa₂O₆, LaLuO₃ and a bismuth borate.", "electronic_dielectric_constant": 5.14, "static_dielectric_constant": 27.7, "mean_born_charges_e": {"O": -2.57, "Sc": 4.09, "Ta": 6.1, "Ti": 5.12, "Zr": 6.03}}, "run_times": ["r²SCAN+rVV10 relaxation, perturbation theory with a field and Allen–Feldman sums in our DFT code (98 atoms): 493 s on 16 vCPUs (AMD EPYC)."]}